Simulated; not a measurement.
{"formula": "CsYZnSe3", "space_group": "Cmcm", "property": "Seebeck coefficient against doping and temperature", "of": {"carriers": "holes"}, "method": {"name": "Boltzmann equation at a constant relaxation time, on r²SCAN's bands with spin–orbit coupling and without rVV10", "program": "The DFT code and BoltzTraP2 26.3.1", "known_error": "In our only tests with gaps over 1 eV in r²SCAN, on three oxides and TiCoSb, whose gaps reach 2.2 eV, it fell short of all 14 measured coefficients, typically by a third. Our checks add no k-points between the lines that a note describes, so a value can occasionally be off by several times what they show, above all where many bands cross near an edge, as in a supercell."}, "notes": ["Each mass is that of one parabolic band with as many holes and the same conductivity or Seebeck coefficient.", "The values without an axis are for grains of all orientations side by side.", "While one sign of carrier conducts, the coefficient depends on how the relaxation time changes with energy, and not on its length. The second set of values has scattering in proportion to the density of states, which in doped crystals missed measurements by more, nearly always falling short, and sometimes had the wrong sign.", "The highest power factor is sought among the dopings of 10¹⁷ to 10²¹ per cm³ that give the coefficient the carriers' own sign, and leave the Fermi level within 0.5 eV of the gap.", "Doping only moves the Fermi level in the static crystal's bands, which is crude at 10²¹ per cm³. Phonon drag and polarons are left out, and whether the crystal can be so doped or so heated isn't calculated.", "The remaining notes are on the crystal's structure and ground state.", "The gap in r²SCAN+rVV10 is typically 20 to 30% too narrow, by our tests."], "values": {"net_doping_per_cm3": [1e+18, 1e+19, 1e+20, 1e+21], "seebeck_coefficient_microvolt_per_K": {"300 K": [489, 295, 133, 35], "600 K": [602, 405, 218, 76], "900 K": [668, 470, 278, 117]}, "seebeck_coefficient_with_scattering_by_density_of_states_microvolt_per_K": {"300 K": [413, 220, 64, -4], "600 K": [519, 322, 138, 11], "900 K": [584, 386, 195, 41]}, "seebeck_coefficient_by_axis_microvolt_per_K": {"a": {"300 K": [490, 296, 132, 37], "600 K": [602, 405, 218, 79], "900 K": [670, 472, 280, 122]}, "b": {"300 K": [477, 284, 122, 53], "600 K": [604, 408, 226, 92], "900 K": [679, 481, 290, 126]}, "c": {"300 K": [488, 296, 139, null], "600 K": [600, 403, 216, 52], "900 K": [656, 458, 264, 91]}}, "conductivity_over_relaxation_time_1e18_per_ohm_m_s": {"300 K": [0.039, 0.38, 3.2, 18], "600 K": [0.028, 0.28, 2.5, 16], "900 K": [0.021, 0.21, 2.0, 14]}, "conductivity_over_relaxation_time_by_axis_1e18_per_ohm_m_s": {"a": {"300 K": [0.086, 0.85, 7.2, 40], "600 K": [0.062, 0.62, 5.7, 36], "900 K": [0.047, 0.47, 4.4, 32]}, "b": {"300 K": [0.0084, 0.082, 0.64, 4.4], "600 K": [0.0058, 0.057, 0.52, 3.8], "900 K": [0.0045, 0.045, 0.43, 3.3]}, "c": {"300 K": [0.021, 0.21, 1.8, null], "600 K": [0.016, 0.15, 1.4, 8.3], "900 K": [0.011, 0.11, 1.1, 6.8]}}, "fermi_level_below_the_valence_band_top_eV": {"300 K": [-0.08, -0.02, 0.06, 0.23], "600 K": [-0.23, -0.11, 0.02, 0.21], "900 K": [-0.42, -0.24, -0.05, 0.18]}, "conductivity_mass_in_electron_masses": {"300 K": [0.73, 0.74, 0.87, 1.6], "600 K": [1.0, 1.0, 1.1, 1.8], "900 K": [1.3, 1.4, 1.4, 2.0]}, "seebeck_mass_in_electron_masses": {"300 K": [0.96, 0.98, 1.1, 1.2], "600 K": [1.2, 1.2, 1.2, 1.3], "900 K": [1.3, 1.3, 1.3, 1.5]}, "highest_power_factor_over_relaxation_time_1e10_W_per_m_K2_s": {"300 K": 5.7, "600 K": 14, "900 K": 21}, "doping_at_that_power_factor_per_cm3": {"300 K": 1e+20, "600 K": 2e+20, "900 K": 5e+20}, "seebeck_coefficient_at_that_power_factor_microvolt_per_K": {"300 K": 124, "600 K": 156, "900 K": 164}, "gap_of_these_bands_eV": 2.5}, "structure": {"cell": {"a": 4.129, "b": 15.784, "c": 10.908}, "sites": [["Cs", "4c", 0, 0.2589, 0.25], ["Y", "4a", 0, 0, 0], ["Zn", "4c", 0, 0.5409, 0.25], ["Se", "4c", 0, 0.946, 0.25], ["Se", "8f", 0, 0.3807, 0.5587]], "relaxed_in": "r²SCAN+rVV10", "starting_structure": "a measured one from the Crystallography Open Database"}, "ground_state": {"method": "r²SCAN+rVV10", "program": "dft", "energy_above_hull_meV_per_atom": 0, "magnetic_order": "none"}, "notes_on_the_results": {"notes": ["The bands have a gap of 2.50 eV, against a gap of 2.59 eV without spin–orbit coupling.", "Within 0.3 eV of their top, the valence bands have maxima at Γ (one valley) and at Γ (one valley, 0.14 eV lower).", "The sums count the calculated bands' states within 1.2 eV of the band edges, with BoltzTraP2's limit on the Fermi function's argument (fd._FD_XMAX) set to 60. For the second set, our script finds the mean squared velocity at each energy in bins of 0.005 meV, on up to eight randomly shifted k-meshes.", "BoltzTraP2 interpolated the bands from 216 k-points that symmetry leaves distinct, and misses further points near the edges by about 1 meV. The crystal's lattice planes lie up to 10.9 Å apart, so each k-point near a band edge was put on a line of 12 across the zone, at right angles to those planes. As a check, the sums were repeated with lines of half as many, and with a Fourier series that is smoother from one line to the next, each time with other random shifts. That changes the given tables of Seebeck coefficients and conductivities by 4% or less, with a coefficient's size taken as at least 86 μV/K and at most 500. Any that it changes by over 5%, or doesn't give, is null, as is an axis's coefficient wherever its conductivity is. So is any mass or power factor that rests on one, or itself changes by over 10%, or whose best doping isn't settled."]}, "run_times": {"this_property": ["r²SCAN single point, 2 runs (12 atoms): 7 s (48 k-points) and 11 s (120 k-points) on 4 vCPUs (AMD EPYC).", "r²SCAN single point with band energies (12 atoms, 48 k-points, bands at 49 k-points): 7 s on 16 vCPUs (Intel Xeon).", "r²SCAN single point with band energies (12 atoms, 48 k-points, bands at 8 k-points): 14 s on 4 vCPUs (Intel Xeon).", "r²SCAN+SOC single point with band energies, 3 runs (12 atoms, 48 k-points): from 21 s (bands at 28 k-points) to 33 s (bands at 62 k-points) on 16 vCPUs (AMD EPYC), summing to 87 s.", "r²SCAN+SOC single point with band energies (12 atoms, 48 k-points, bands at 106 k-points): 46 s on 16 vCPUs (Intel Xeon).", "BoltzTraP2, band interpolation and Boltzmann transport, 3 runs (12 atoms, 12 bands): from 13 s to 15 s (both of those: 216 irreducible k-points) on 4 vCPUs (AMD EPYC), summing to 42 s.", "BoltzTraP2, band interpolation and search for valleys (12 atoms, 12 bands, 116 irreducible k-points): 2 s on 4 vCPUs (Intel Xeon).", "Together these used 42 vCPU-minutes."]}}